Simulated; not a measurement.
{"formula": "Cs3KIn2Br6", "space_group": "C2/m", "property": "spin–orbit splittings at the band edges", "method": {"name": "r²SCAN with spin–orbit coupling", "program": "dft", "known_error": "In our tests on 11 semiconductors with no atom heavier than tellurium, r²SCAN's split-off energies were typically 5% under the measured ones (in Carrier and Wei, arXiv:cond-mat/0403409), while its gaps are usually too narrow, and its spin splittings have had only one test against measurement (Sakano et al., arXiv:1205.3005)."}, "notes": ["The bands, and so the gap, were made self-consistent with spin–orbit coupling, with no atom moved.", "The crystal has an inversion, which with time reversal keeps every level twofold, so no band's spins are split.", "Coordinates of k are in the reciprocal axes of the conventional cell.", "The remaining notes are on the crystal's structure and ground state.", "The gap of a halide in r²SCAN+rVV10 is typically 25 to 35% too narrow, by our tests."], "caution": "The crystal's structure or ground state is in some doubt; see the notes after the results.", "values": {"r²SCAN_gap_without_the_coupling_eV": 3.26, "r²SCAN_gap_with_the_coupling_eV": 3.23, "valence_top_at": "near k = (0.11, 0.49, 0.49)", "conduction_bottom_at": "zone-boundary point k = (0, 0, 0.5)", "valence_spin_splitting_meV": 0, "valence_spin_splitting_coefficient_α_eV_Å": 0, "conduction_spin_splitting_meV": 0, "conduction_spin_splitting_coefficient_α_eV_Å": 0}, "structure": {"cell": {"a": 20.275, "b": 5.061, "c": 9.23, "beta": 94.37}, "sites": [["Cs", "2a", 0, 0, 0], ["Cs", "4i", 0.313, 0, 0.7485], ["K", "2c", 0, 0, 0.5], ["In", "4i", 0.3398, 0, 0.2548], ["Br", "4i", 0.1568, 0, 0.5116], ["Br", "4i", 0.1681, 0, -0.0283], ["Br", "4i", 0.4869, 0, 0.2687]], "relaxed_in": "r²SCAN+rVV10", "starting_structure": "a calculated one from the Alexandria database"}, "ground_state": {"method": "r²SCAN+rVV10", "program": "dft", "energy_above_hull_meV_per_atom": 56, "magnetic_order": "none"}, "notes_on_the_results": {"notes": ["Without the coupling, neither edge is a threefold level that lies clear of the other bands, so no split-off energy is given.", "The remaining notes are on the crystal's structure and ground state.", "The crystal's relaxation moved far from the starting structure."]}, "run_times": {"this_property": ["r²SCAN single point, 2 runs (12 atoms): 12 s (25 k-points) and 22 s (80 k-points) on 4 vCPUs (Intel Xeon).", "r²SCAN single point with band energies, 3 runs (12 atoms, 25 k-points): from 5 s (bands at 38 k-points) to 19 s (bands at 55 k-points) on 16 vCPUs, summing to 29 s.", "r²SCAN+SOC single point with band energies (12 atoms, 25 k-points, with a search for the band edges over many further k-points): 9 s on 16 vCPUs (AMD EPYC).", "Together these used 12 vCPU-minutes."]}}